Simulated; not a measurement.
{"formula": "MnCl2", "space_group": "R-3m", "property": "relaxed structure and ground state", "method": {"name": "PBEsol", "program": "VASP 6.6.1", "in_general": "The crystal is relaxed with density functional theory in VASP, a plane-wave PAW code, using PBEsol, a GGA functional, with spin. DFT starts from a learned potential's guess (PET-MAD or PET-OMat) where that lies near the starting structure, and from the starting structure too where the guess goes far. A few collinear magnetic orders are tried wherever a moment survives, and the relaxation keeps the starting symmetry unless such an order lowers it. All this is at 0 K, for perfectly ordered crystals, without zero-point energy, spin–orbit coupling, a Hubbard U or long-range dispersion forces. VASP gives the energies, forces and stresses, and our own optimiser moves the atoms and the cell, with the stress corrected for the finite cutoff."}, "caution": "Some of these results are doubtful; see the notes after them.", "values": {"volume_Å3_per_atom": 23.55, "density_g_per_cm3": 2.96, "formation_energy_eV_per_atom": -1.032, "band_gap_eV": 1.95, "least_direct_gap_eV": 1.96, "magnetic_order": "antiferromagnetic", "net_spin_moment_μB_per_formula_unit": 0.0, "largest_atomic_spin_moment_μB": 4.28}, "structure": {"cell": {"a": 3.613, "c": 18.751}, "sites": [["Mn", "3a", 0, 0, 0], ["Cl", "6c", 0, 0, 0.2595]], "relaxed_in": "PBEsol", "starting_structure": "a calculated one from the Alexandria database", "before_relaxation": {"space_group": "R-3m", "cell": {"a": 3.71, "c": 19.604}, "sites": [["Mn", "3a", 0, 0, 0], ["Cl", "6c", 0, 0, 0.263]]}}, "notes_on_the_results": {"notes": ["Relaxed MnCl₂: space group R-3m, 3 atoms in the primitive cell, 23.55 Å³ per atom, 2.96 g/cm³", "Neighbours: Mn has 6 Cl at 2.50 Å [MnCl₆ octahedron]. Cl has 3 Mn at 2.50 Å. The shortest Mn–Mn distance is 3.61 Å.", "The strongest bonds, judged by their lengths, form layers, and the shortest contact between those is Cl–Cl at 4.06 Å.", "Formation energy: −1.032 eV per atom, from α-Mn (space group I-43m, taken as ferrimagnetic, unlike the real metal) and Cl₂ molecules.", "Magnetism: antiferromagnetic, with no net moment. Spins are opposed in 2/3 of the Mn–Mn pairs at 3.61 Å. The spins form (110) layers 1.8 Å apart, two up and two down. The moments within atomic spheres, whose radii are about 0.4 of each atom's shortest bond and so grow with it, are Mn ±4.28, Cl ±0.04 μB.", "This is the lowest state found from seven collinear starts. On the structure relaxed from parallel spins, rougher runs with fewer k-points give the states these energies in meV per Mn, by the share of Mn–Mn pairs that are opposed: this order (2/3 at 3.64 Å, 1/3 at 6.30 Å and 1/3 at 6.60 Å), −24; 2/3 at 3.64 Å, 1/3 at 6.30 Å and 2/3 at 6.60 Å, −24; 2/3 at 3.64 Å, 2/3 at 6.30 Å and 1/3 at 6.60 Å, −22; 2/3 at 3.64 Å, 2/3 at 6.30 Å and 2/3 at 6.60 Å, −21; parallel, 0. With each relaxed and with the full k-points, this state lies 26 meV per Mn below parallel spins. The list leaves out further states, from −13.9 up.", "By our own fit to the orders' energies, the Mn–Mn pairs at 3.64 Å favour opposed spins, yet this order has 1/3 of them parallel. So a non-collinear order, which this search leaves out, is likely to be lower.", "This order shifts atoms by up to 0.04 Å, which is averaged out in the structure above. Before that averaging, Mn has 6 Cl (2 at 2.49, 2 at 2.50 and 2 at 2.52 Å).", "Band gap (PBEsol): 1.95 eV, indirect. The least direct gap is 1.96 eV. That is in the zone of the magnetic cell, which is 4 times as large as the crystal's primitive cell and folds its bands."]}, "run_times": {"this_calculation": ["The learned potential PET-OMat, first guess at the structure, which DFT may not use (3 atoms): 12 s on 4 vCPUs (AMD EPYC).", "VASP, PBEsol single point, 11 runs (spin-polarised, light settings): from 11 s (3 atoms, 64 k-points) to 51 s (12 atoms, 64 k-points) on 16 vCPUs, summing to 4.0 min.", "The learned potential PET-OMat, finite-difference Hessian to precondition DFT's relaxation, 6 runs: from 11 s (3 atoms) to 13 s (6 atoms) on 4 vCPUs (AMD EPYC), summing to 70 s.", "VASP, PBEsol relaxation, 6 runs (spin-polarised): from 62 s (3 atoms, 256 k-points, 4 steps) to 6.3 min (12 atoms, 64 k-points, 3 steps) on 16 vCPUs, summing to 15 min.", "VASP, PBEsol single point with band energies (12 atoms, 64 k-points, bands at 131 k-points, spin-polarised): 8.5 min on 16 vCPUs (Intel Xeon).", "Together these used 7.5 vCPU-hours."]}}